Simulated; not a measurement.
{"material": "Tl(0001) on Nb-ended NbB₂(0001) (aluminium diboride structure)", "family": "metal films on borides", "design": {"metal": "Tl(0001)", "substrate": "NbB2(0001):Nb"}, "interface": "Tl(0001) on Nb-ended NbB₂(0001) (aluminium diboride structure)", "metal_structure": "hcp", "model": "A clean film on a clean face, at 0 K. It is strained to a common cell with at least six of its atoms to a layer, and never to a smaller one or a multiple of that, even where the two lattices match, so it usually meets the face at many different sites. The work of adhesion is the work to part them, or twice the metal's surface energy if that is less. The contact angle follows from it by the Young–Dupré equation.", "method": "r²SCAN+rVV10 with PAW at 450 eV, in the DFT code. The learned potential PET-MAD searched for the face's reconstruction and the film's placing, and DFT relaxed the lowest that it found, with the ceramic's lower half held and the film's outer layers rigid. There is no dipole correction. Each material's crystal and surface energy, and an insulator's band edges, were calculated once beforehand, and aren't among this design's timed runs.", "check_against_measurements": {"summary": "The work of adhesion was compared with published wetting, mostly read at second hand (Samsonov 1973, Passerone 2006 and 2007, and others). Nearly all is of liquid drops, whose works were divided by 0.78, the median ratio of the liquids' measured tensions to the calculated surface energies. On 18 pairs, changes were 1.21 J/m² off, against 1.36 for predicting none. All 18 were calculated to wet fully, though 13 were measured at over 90°, perhaps on oxidised faces. Each value is then twice the metal's surface energy, whatever the substrate. With one disputed pair, Cu on TiB₂, the method is no better than predicting no change. The height is unchecked. Those pairs are all on TiB₂, ZrB₂ and HfB₂, so the other borides are unchecked, as are films of Sb, Bi and compounds.", "properties": {"work of adhesion": {"bar": "missed, with an error in a change of 1.21 J/m² where at most 0.45 was allowed, and 55% of signs right where 80% were needed", "least_change_taken_as_resolved": "1.3 J/m²"}}}, "work_of_adhesion_J_per_m2": 0.94, "work_to_part_J_per_m2": 2.41, "work_to_part_before_sides_relax_J_per_m2": 2.63, "work_to_part_by_PET_MAD_J_per_m2": 1.92, "given_back_as_sides_relax_J_per_m2": {"film": 0.2, "ceramic": 0.02}, "contact_angle_degrees": 0, "metal_surface_energy_J_per_m2": 0.47, "ceramic_surface_energy_mean_of_both_faces_J_per_m2": 3.32, "first_layer_above_highest_ceramic_atom_angstrom": 2.5, "first_layer_to_nearest_ceramic_atom": {"Tl–B": {"least_angstrom": 4.0, "mean_angstrom": 4.09, "film_atoms": 7, "film_atoms_near_the_least": 7, "near_means_within_angstrom": 0.35}, "Tl–Nb": {"least_angstrom": 2.79, "mean_angstrom": 2.89, "film_atoms": 7, "film_atoms_near_the_least": 7, "near_means_within_angstrom": 0.35}}, "in_the_top_angstrom_of_a_cell_of_the_bare_face": "1 Nb", "area_angstrom2": 74.9, "film_principal_strains": [0.0074, 0.0074], "angle_as_laid_between_film_shortest_in_plane_bond_and_face_shortest_repeat_degrees": 19.1, "k_mesh": [3, 3, 1], "structure_relaxed_by_PET_MAD": {"cell_angstrom": [[9.299, 0.0, 0.0], [-4.65, 8.053, 0.0], [0.0, 0.0, 30.086]], "elements": ["B", "B", "B", "B", "B", "B", "B", "B", "B", "B", "B", "B", "B", "B", "B", "B", "B", "B", "Nb", "Nb", "Nb", "Nb", "Nb", "Nb", "Nb", "Nb", "Nb", "B", "B", "B", "B", "B", "B", "B", "B", "B", "B", "B", "B", "B", "B", "B", "B", "B", "B", "Nb", "Nb", "Nb", "Nb", "Nb", "Nb", "Nb", "Nb", "Nb", "B", "B", "B", "B", "B", "B", "B", "B", "B", "B", "B", "B", "B", "B", "B", "B", "B", "B", "Nb", "Nb", "Nb", "Nb", "Nb", "Nb", "Nb", "Nb", "Nb", "Tl", "Tl", "Tl", "Tl", "Tl", "Tl", "Tl", "Tl", "Tl", "Tl", "Tl", "Tl", "Tl", "Tl", "Tl", "Tl", "Tl", "Tl", "Tl", "Tl", "Tl", "Tl", "Tl", "Tl", "Tl", "Tl", "Tl", "Tl"], "positions_angstrom": [[-0.0, 1.789, 5.5], [-1.55, 4.474, 5.5], [-3.1, 7.158, 5.5], [3.1, 1.789, 5.5], [1.55, 4.474, 5.5], [-0.0, 7.158, 5.5], [6.199, 1.789, 5.5], [4.649, 4.474, 5.5], [3.1, 7.158, 5.5], [1.55, 0.894, 5.5], [0.0, 3.579, 5.5], [-1.55, 6.263, 5.5], [4.65, 0.894, 5.5], [3.1, 3.579, 5.5], [1.55, 6.263, 5.5], [7.749, 0.894, 5.5], [6.2, 3.579, 5.5], [4.65, 6.263, 5.5], [4.65, 8.053, 7.157], [7.749, 2.684, 7.157], [6.199, 5.368, 7.157], [-1.55, 8.053, 7.157], [1.55, 2.684, 7.157], [-0.0, 5.368, 7.157], [1.55, 8.053, 7.157], [4.65, 2.684, 7.157], [3.1, 5.368, 7.157], [0.0, 1.79, 8.788], [-1.55, 4.474, 8.788], [-3.1, 7.158, 8.788], [3.1, 1.79, 8.788], [1.55, 4.474, 8.788], [-0.0, 7.158, 8.788], [6.199, 1.79, 8.788], [4.65, 4.474, 8.788], [3.1, 7.158, 8.788], [1.55, 0.895, 8.788], [0.0, 3.579, 8.788], [-1.55, 6.264, 8.788], [4.65, 0.895, 8.788], [3.1, 3.579, 8.788], [1.55, 6.264, 8.788], [7.749, 0.895, 8.788], [6.2, 3.579, 8.788], [4.65, 6.264, 8.788], [0.006, -0.002, 10.47], [-1.546, 2.687, 10.469], [-3.099, 5.369, 10.469], [3.102, 0.003, 10.47], [1.549, 2.683, 10.469], [-0.003, 5.373, 10.469], [6.206, 0.003, 10.466], [4.652, 2.684, 10.469], [3.1, 5.364, 10.466], [0.004, 1.785, 12.135], [-1.554, 4.48, 12.139], [-3.094, 7.156, 12.136], [3.1, 1.789, 12.134], [1.538, 4.469, 12.128], [0.004, 7.168, 12.131], [6.21, 1.792, 12.137], [4.646, 4.464, 12.135], [3.11, 7.149, 12.127], [1.554, 0.893, 12.14], [-0.004, 3.585, 12.134], [-1.554, 6.27, 12.138], [4.661, 0.898, 12.135], [3.097, 3.568, 12.135], [1.549, 6.264, 12.126], [7.765, 0.896, 12.132], [6.202, 3.578, 12.133], [4.65, 6.253, 12.132], [-4.636, 8.024, 13.661], [-1.536, 2.692, 13.668], [-3.117, 5.359, 13.67], [-1.531, 8.069, 13.668], [1.532, 2.684, 13.667], [-0.009, 5.397, 13.65], [1.59, 8.051, 13.641], [4.659, 2.672, 13.668], [3.077, 5.342, 13.638], [9.947, 7.936, 16.307], [7.671, 10.353, 16.168], [8.414, 14.097, 16.302], [4.075, 9.334, 16.192], [10.894, 11.53, 16.167], [2.269, 14.873, 16.184], [5.188, 12.448, 16.265], [4.004, 15.237, 19.09], [6.044, 9.513, 18.887], [6.735, 12.983, 19.041], [12.029, 8.349, 19.009], [9.367, 10.646, 18.928], [10.112, 14.069, 19.025], [3.384, 11.761, 18.918], [9.852, 8.924, 21.828], [7.196, 11.225, 21.828], [7.86, 14.676, 21.828], [3.874, 10.074, 21.828], [10.517, 12.375, 21.828], [1.882, 15.827, 21.828], [4.539, 13.526, 21.828], [3.874, 15.443, 24.586], [5.867, 9.691, 24.586], [6.531, 13.142, 24.586], [11.845, 8.54, 24.586], [9.188, 10.841, 24.586], [9.852, 14.293, 24.586], [3.21, 11.992, 24.586]]}, "structure_relaxed_by_DFT": {"cell_angstrom": [[9.299, 0.0, 0.0], [-4.65, 8.053, 0.0], [0.0, 0.0, 30.086]], "elements": ["B", "B", "B", "B", "B", "B", "B", "B", "B", "B", "B", "B", "B", "B", "B", "B", "B", "B", "Nb", "Nb", "Nb", "Nb", "Nb", "Nb", "Nb", "Nb", "Nb", "B", "B", "B", "B", "B", "B", "B", "B", "B", "B", "B", "B", "B", "B", "B", "B", "B", "B", "Nb", "Nb", "Nb", "Nb", "Nb", "Nb", "Nb", "Nb", "Nb", "B", "B", "B", "B", "B", "B", "B", "B", "B", "B", "B", "B", "B", "B", "B", "B", "B", "B", "Nb", "Nb", "Nb", "Nb", "Nb", "Nb", "Nb", "Nb", "Nb", "Tl", "Tl", "Tl", "Tl", "Tl", "Tl", "Tl", "Tl", "Tl", "Tl", "Tl", "Tl", "Tl", "Tl", "Tl", "Tl", "Tl", "Tl", "Tl", "Tl", "Tl", "Tl", "Tl", "Tl", "Tl", "Tl", "Tl", "Tl"], "positions_angstrom": [[-0.0, 1.789, 5.5], [-1.55, 4.474, 5.5], [-3.1, 7.158, 5.5], [3.1, 1.789, 5.5], [1.55, 4.474, 5.5], [-0.0, 7.158, 5.5], [6.199, 1.789, 5.5], [4.649, 4.474, 5.5], [3.1, 7.158, 5.5], [1.55, 0.894, 5.5], [0.0, 3.579, 5.5], [-1.55, 6.263, 5.5], [4.65, 0.894, 5.5], [3.1, 3.579, 5.5], [1.55, 6.263, 5.5], [7.749, 0.894, 5.5], [6.2, 3.579, 5.5], [4.65, 6.263, 5.5], [4.65, 8.053, 7.157], [7.749, 2.684, 7.157], [6.199, 5.368, 7.157], [-1.55, 8.053, 7.157], [1.55, 2.684, 7.157], [0.0, 5.368, 7.157], [1.55, 8.053, 7.157], [4.65, 2.684, 7.157], [3.1, 5.368, 7.157], [0.0, 1.79, 8.788], [-1.55, 4.474, 8.788], [-3.1, 7.158, 8.788], [3.1, 1.79, 8.788], [1.55, 4.474, 8.788], [0.0, 7.158, 8.788], [6.199, 1.79, 8.788], [4.65, 4.474, 8.788], [3.1, 7.158, 8.788], [1.55, 0.895, 8.788], [0.0, 3.579, 8.788], [-1.55, 6.264, 8.788], [4.65, 0.895, 8.788], [3.1, 3.579, 8.788], [1.55, 6.264, 8.788], [7.749, 0.895, 8.788], [6.2, 3.579, 8.788], [4.65, 6.264, 8.788], [0.001, -0.006, 10.441], [-1.547, 2.683, 10.444], [-3.102, 5.363, 10.445], [3.1, -0.004, 10.444], [1.548, 2.68, 10.444], [-0.002, 5.367, 10.445], [6.202, 0.002, 10.441], [4.648, 2.683, 10.444], [3.095, 5.366, 10.443], [0.007, 1.778, 12.117], [-1.55, 4.47, 12.126], [-3.094, 7.143, 12.114], [3.097, 1.782, 12.111], [1.538, 4.465, 12.114], [0.002, 7.16, 12.114], [6.203, 1.799, 12.114], [4.638, 4.466, 12.118], [3.1, 7.153, 12.117], [1.553, 0.879, 12.118], [0.001, 3.578, 12.12], [-1.553, 6.254, 12.113], [4.65, 0.896, 12.118], [3.09, 3.574, 12.12], [1.542, 6.265, 12.113], [7.762, 0.895, 12.113], [6.2, 3.574, 12.118], [4.644, 6.246, 12.112], [-4.637, 8.018, 13.625], [-1.529, 2.678, 13.646], [-3.116, 5.35, 13.653], [-1.542, 8.039, 13.644], [1.548, 2.662, 13.65], [-0.003, 5.384, 13.651], [1.563, 8.074, 13.614], [4.639, 2.684, 13.638], [3.068, 5.364, 13.636], [10.472, 7.23, 16.247], [7.769, 9.686, 16.108], [8.934, 13.752, 16.167], [4.112, 9.167, 16.16], [10.871, 11.068, 16.111], [2.782, 14.322, 16.115], [5.5, 12.123, 16.144], [3.792, 15.764, 18.768], [5.869, 10.042, 18.755], [6.554, 13.438, 18.826], [11.747, 8.841, 18.848], [9.132, 11.132, 18.749], [9.886, 14.652, 18.881], [3.192, 12.263, 18.721], [9.806, 9.174, 21.444], [7.15, 11.475, 21.444], [7.814, 14.926, 21.444], [3.828, 10.324, 21.444], [10.471, 12.625, 21.444], [1.836, 16.077, 21.444], [4.493, 13.776, 21.444], [3.828, 15.693, 24.202], [5.821, 9.941, 24.202], [6.485, 13.392, 24.202], [11.799, 8.79, 24.202], [9.142, 11.091, 24.202], [9.806, 14.543, 24.202], [3.164, 12.242, 24.202]]}, "work_of_adhesion_is_capped": "The calculated work to part is larger than the metal's own work of cohesion, so the work of adhesion is the latter. The work to part is the interface's, and a margin of under about 0.1 J/m² doesn't settle which would break first.", "notes_on_the_results": {"warnings": ["Relaxed from where they part, the two sides would give 2.54 J/m². The work to part is less, since a side lies lower when it's relaxed as it was first made."]}, "run_times": ["search of a film's placings with PET-MAD (109 atoms): 37 s on 16 vCPUs (AMD EPYC).", "r²SCAN+rVV10 relaxation of a slab, 5 runs (28 to 109 atoms): 36 to 650 s each on 16 vCPUs (AMD EPYC, Intel Xeon)."]}